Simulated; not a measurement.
{"formula": "SrCu7Zn5", "space_group": "Imm2", "property": "relaxed structure and formation energy", "method": {"name": "r²SCAN", "program": "dft", "known_error": "On alloys and other crystals with few anions or none in our tests, it missed measured formation enthalpies by 0.05 eV per atom and volumes by 1.5% on average. Its competing phases and elements may have used any of our builds. Put on one zero, their energies agreed within 0.13 meV per atom in nine of ten, but about one magnetic run in fifty ended in another state."}, "notes": ["The hull is built from a list of measured and predicted phases of these elements, in the same method. Most of those were relaxed by a learned potential and then loosely by DFT, which in a few left the potential's cell as it was.", "In our tests the cohesive energies of 22 transition metals missed by 0.4 eV per atom on average, and a compound carries its elements' errors in proportion.", "The states at the Fermi level are averaged over about 0.1 eV.", "A label such as Cu1 counts that element's sites, in the structure's order.", "The formation energy is relative to fcc Sr (ferromagnetic in r²SCAN, unlike the real metal; the moments lower that metal by about 8 meV per Sr atom), fcc Cu and hcp Zn.", "Our list of phases has no other structure of this formula, so none was compared."], "structure": {"cell": {"a": 4.865, "b": 8.803, "c": 8.758}, "sites": [["Sr", "2a", 0, 0, 0], ["Cu", "2a", 0, 0, 0.3611], ["Cu", "2a", 0, 0, 0.644], ["Cu", "2b", 0, 0.5, 0.2584], ["Cu", "4d", 0, 0.2538, 0.5047], ["Cu", "4d", 0, 0.358, 0.0057], ["Zn", "2b", 0, 0.5, 0.7472], ["Zn", "8e", 0.2489, 0.2532, 0.2547]], "relaxed_in": "r²SCAN", "before_relaxation": {"source": "a guess, made by putting other elements into a known structure and scaling its cell", "space_group": "Imm2", "cell": {"a": 5.038, "b": 8.83, "c": 8.677}, "sites": [["Sr", "2a", 0, 0, 0], ["Cu", "2a", 0, 0, 0.3367], ["Cu", "2a", 0, 0, 0.6555], ["Cu", "2b", 0, 0.5, 0.2824], ["Cu", "4d", 0, 0.2967, 0.5194], ["Cu", "4d", 0, 0.3435, 0.0026], ["Zn", "2b", 0, 0.5, 0.7381], ["Zn", "8e", 0.2476, 0.2504, 0.2627]]}}, "values": {"formation_energy_eV_per_atom": -0.07, "energy_above_hull_meV_per_atom": 71, "cohesive_energy_eV_per_atom": 2.87, "band_gap_eV": 0.0, "states_at_fermi_level_per_eV_per_atom": 0.31, "unenhanced_sommerfeld_coefficient_mJ_per_K2_per_mol_of_atoms": 0.74, "density_g_per_cm3": 7.61, "volume_Å3_per_atom": 14.43, "magnetic_order": "none", "dimensions_of_bonding": 3, "is_polar": true, "nearest_neighbours_Å": {"Zn–Zn": 2.42, "Cu–Cu": 2.48, "Cu–Zn": 2.49, "Sr–Cu": 3.12}, "neighbours": {"Sr": "10 Cu at 3.12 to 3.26 Å and 10 Zn (2 at 3.26, 4 at 3.29 and 4 at 3.38 Å)", "Cu1": "7 Cu (1 at 2.48, 2 at 2.56 and 4 at 3.01 Å), 6 Zn (2 at 2.63 and 4 at 2.70 Å) and 1 Sr at 3.16 Å", "Cu2": "9 Cu (5 at 2.48 to 2.63 and 4 at 2.99 Å), 4 Zn at 2.67 Å and 1 Sr at 3.12 Å", "Cu3": "4 Zn at 2.49 Å, 6 Cu (2 at 2.54, 2 at 2.63 and 2 at 3.06 Å) and 2 Sr at 3.22 Å [distorted icosahedron]", "Cu4": "5 Zn (2 at 2.50, 2 at 2.51 and 1 at 3.03 Å), 5 Cu (4 at 2.55 to 2.62 and 1 at 3.06 Å) and 2 Sr at 3.26 Å [distorted icosahedron]", "Cu5": "8 Cu (4 at 2.50 to 2.62 and 4 at 2.99 to 3.01 Å), 5 Zn (1 at 2.59, 2 at 2.66 and 2 at 2.70 Å) and 1 Sr at 3.15 Å", "Zn1": "4 Zn at 2.54 Å, 6 Cu (2 at 2.59, 2 at 2.63 and 2 at 3.03 Å) and 2 Sr at 3.26 Å [distorted icosahedron]", "Zn2": "3 Zn (1 at 2.42, 1 at 2.44 and 1 at 2.54 Å), 7 Cu at 2.49 to 2.70 Å and 2 Sr at 3.29 and 3.38 Å [icosahedron]"}, "lowest_mixture_of_other_formulas": [{"formula": "Cu3Zn", "space_group": "Pm-3m", "share_of_atoms": 0.513, "formation_energy_eV_per_atom": -0.076, "structure_is_by_analogy": true}, {"formula": "SrCu2Zn3", "space_group": "Cmcm", "share_of_atoms": 0.436, "formation_energy_eV_per_atom": -0.209, "structure_is_from": "Alexandria"}, {"formula": "SrCu2Zn9", "space_group": "I4_1/amd", "share_of_atoms": 0.051, "formation_energy_eV_per_atom": -0.216, "structure_is_from": "Alexandria"}], "energy_above_that_mixture_meV_per_atom": 71}, "notes_on_the_results": {"notes": ["DFT reaches this structure both by itself and after a learned potential has taken the relaxation's first steps. No distortion of lower symmetry was looked for, except any that an order of spins or orbitals brings, so the crystal may be unstable against one.", "No lower state came from starting with parallel spins."]}, "run_times": {"relaxation_and_ground_state": ["The learned potential PET-MAD, first guess at the structure, which DFT may not use (13 atoms): 19 s on 4 vCPUs (AMD EPYC).", "r²SCAN single point, 5 runs (13 atoms): from 21 s (160 k-points, light settings) to 61 s (160 k-points, spin-polarised, light settings) on 4 vCPUs (Intel Xeon), summing to 3.1 min.", "r²SCAN single point (13 atoms, 500 k-points): 22 s on 16 vCPUs (Intel Xeon).", "r²SCAN relaxation, 2 runs (13 atoms, 4 steps): 12 s (256 k-points) and 39 s (500 k-points) on 16 vCPUs.", "r²SCAN relaxation (13 atoms, 81 k-points, 6 steps): 30 s on 4 vCPUs (Intel Xeon).", "r²SCAN single point with band energies (13 atoms, 256 k-points, bands at 228 k-points): 30 s on 16 vCPUs (Intel Xeon).", "Together these used 43 vCPU-minutes."]}}